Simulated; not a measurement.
{"formula": "K2NpTaO6", "space_group": "Fm-3m", "property": "Bader charges", "method": {"name": "r²SCAN+U (U = 1 eV on Np), with Bader's analysis of the density", "program": "our DFT code", "known_error": "In our tests on over 100 crystals, our DFT code's and VASP's mean charges of an element differed by 0.01 e in the median, and by about 0.3 e at most, in perchlorates, where our DFT code's match a calculation with all the electrons."}, "notes": ["A Bader charge is not an oxidation state: in a salt it's usually smaller, and in an alloy it also counts how the atoms share the space.", "Our own script averages the atoms' charges, and gives any maximum of the density on a bond between two like atoms of a non-metal or metalloid to those atoms.", "The values leave out spin–orbit coupling.", "The remaining notes are on the crystal's structure and ground state.", "The ground state's moments on neptunium are the spins alone, without the orbital moments that spin–orbit coupling brings. The real moments on neptunium, and their order, may be quite different, or they may vanish.", "With spin–orbit coupling a gap in r²SCAN+U is usually too narrow, so it needn't be nearer the real one than the gap without.", "r²SCAN+U can choose the wrong magnetic order, or give one to a crystal that really has none."], "caution": "The crystal's structure or ground state is in some doubt; see the notes after the results.", "values": {"mean_charges_e": {"K": 0.84, "Np": 2.74, "Ta": 3.03, "O": -1.24}, "mean_basin_volumes_Å3": {"K": 16.9, "Np": 14.8, "Ta": 9.1, "O": 14.0}}, "structure": {"cell": {"a": 8.279}, "sites": [["K", "8c", 0.25, 0.25, 0.25], ["Np", "4a", 0, 0, 0], ["Ta", "4b", 0.5, 0.5, 0.5], ["O", "24e", 0.2593, 0, 0]], "relaxed_in": "r²SCAN+U (U = 1 eV on Np)", "starting_structure": "a calculated one from the Alexandria database"}, "ground_state": {"method": "r²SCAN+U", "program": "our DFT code", "energy_above_hull_meV_per_atom": 35, "magnetic_order": "antiferromagnetic"}, "notes_on_the_results": {"notes": ["The remaining notes are on the crystal's structure and ground state.", "An order of the f orbitals strains the crystal by up to 0.5%, which is averaged out in the structure that is given."]}, "run_times": {"this_property": ["Our DFT code, r²SCAN+U single point with Bader charges (20 atoms, 200 k-points, spin-polarised): 32 s on 16 vCPUs (Intel Xeon)."]}}